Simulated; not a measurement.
{"formula": "LaCeBe26", "space_group": "F432", "property": "orbital make-up of the electronic states", "method": {"name": "r²SCAN, with Löwdin's projections of the states", "program": "our DFT code", "known_error": "In our tests on 61 crystals, our DFT code and VASP agreed within 0.05 eV on a centre and 1 point on a share nine times in ten, but another choice of orbitals often changes a share by 10 to 60% of itself, and typically moves a centre by 0.1 eV, or by 0.3 for an early metal's d and 0.7 for a metal's p."}, "notes": ["Our DFT code projects the states on free atoms' orbitals, made orthogonal by Löwdin's method, and our own script averages over energy, so counts and shares are approximate.", "A shell's centre is the mean energy of the middle 80% of its filled states, over all its element's atoms, and its marks are the means around their 10% and 90% points. Its count includes its share of the bonds, so a formally empty shell has one too.", "Energies are from the Fermi level, and states are counted down to −12 eV, or −17 for La 5d and Ce 5d. A shell may have gaps between its marks, so its centre is a mean and needn't be a level. Weight in a distant band can pull a mark far out, and the centre too.", "Densities of states are of both spins, and are converged to about 5%, except beside narrow peaks and in dips. Those at the Fermi level are averaged over about 0.1 eV, so beside a steep edge they take in its tail.", "The d shells of La and Ce are wide enough to take in part of the neighbours' states, so their weight in the filled states and at the Fermi level can be too high.", "The f shell of La is empty in the free atom, so its count is mixed in from other states, and its weight in the filled states and at the Fermi level depends much on the projection.", "These states are calculated without spin–orbit coupling, which would split Ce 4f.", "The remaining notes are on the crystal's structure and ground state.", "r²SCAN leaves the 4f electron of trivalent Ce at the Fermi level, which can make an insulator a metal. A partly filled 4f shell has several states in r²SCAN, and a calculation can end in one that is up to 0.1 eV per atom above the lowest.", "r²SCAN can give a metal moments that are too large, or that the real one lacks, and can choose the wrong order."], "caution": "Some of these results are doubtful; see the notes after them.", "values": {"filled_shells": {"La 5d": {"electrons_per_atom": 2.2, "centre_eV": -2.52, "lower_mark_eV": -5.8, "upper_mark_eV": -0.4}, "La 4f": {"electrons_per_atom": 0.1, "centre_eV": -2.09, "lower_mark_eV": -4.5, "upper_mark_eV": -0.4}, "Ce 5d": {"electrons_per_atom": 2.3, "centre_eV": -2.5, "lower_mark_eV": -5.7, "upper_mark_eV": -0.4}, "Ce 4f": {"electrons_per_atom": 1.0, "centre_eV": -0.37, "lower_mark_eV": -2.1, "upper_mark_eV": 0.0}}, "states_at_the_fermi_level_per_eV_per_atom": 0.28, "mean_states_per_eV_per_atom_in_ranges_from_the_fermi_level": {"−1.5 to 0 eV": 0.23, "−0.3 to 0 eV": 0.3, "0 to 0.3 eV": 0.23, "0 to 1.5 eV": 0.4}, "shares_at_the_fermi_level_percent": {"Ce 4f": 31, "Ce 5d": 8, "La 5d": 8, "La 4f": 1, "the rest": 52}, "states_at_the_fermi_level_per_eV_per_atom_of_its_element": {"La 5d": 0.6, "La 4f": 0.043, "Ce 5d": 0.64, "Ce 4f": 2.43}}, "structure": {"cell": {"a": 10.357}, "sites": [["La", "4a", 0, 0, 0], ["Ce", "4b", 0.5, 0.5, 0.5], ["Be", "8c", 0.25, 0.25, 0.25], ["Be", "96j", 0.0747, 0.1377, 0.7488]], "relaxed_in": "r²SCAN", "starting_structure": "a calculated one from the Materials Project"}, "ground_state": {"method": "r²SCAN", "program": "our DFT code", "energy_above_hull_meV_per_atom": 0, "magnetic_order": "antiferromagnetic", "kind_of_order_is_decided_in_this_method": false}, "notes_on_the_results": {"notes": ["Within 1.5 eV of the Fermi level the density of states, per eV and atom and averaged over about 0.1 eV, is highest (0.88) at +1.25 eV. It stays above half of that from +1.07 to +1.43 eV. Within 1.5 eV of the Fermi level it is lowest (0.077) at −0.65 eV.", "The rest of the states lies in shells that aren't named, such as most elements' outer s, or in no orbital, as between the atoms. At the Fermi level it is so large that the named shells are a poor description. Most metals' empty p shells aren't projected on, so their neighbours' counts and shares take in part of that weight.", "The remaining notes are on the crystal's structure and ground state.", "The magnetic order is undecided, since the states that were compared may fill their orbitals differently."]}, "run_times": {"this_property": ["Our DFT code, r²SCAN single point with density of states (56 atoms, 100 k-points, 567-point k-mesh for the density of states, spin-polarised): 6.0 min on 16 vCPUs (Intel Xeon)."]}}